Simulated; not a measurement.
{"formula": "Sc5Co4Ru", "space_group": "P4/mmm", "property": "optical response and colour of a metal", "method": {"name": "r²SCAN", "program": "dft", "known_error": "In our tests on 21 metals, its reflectance near 633 nm missed the measured one by 4 percentage points in the median, but by 19 to 28 in copper, TiN and AuAl₂, and in an earlier test by 38 in VN."}, "notes": ["The spectrum is that of independent particles, without local fields or spin–orbit coupling. The free electrons' damping isn't calculated, but taken as 0.1 eV. The transitions between bands are smeared by 0.1 eV, and their lifetimes, which would smooth peaks and dips, are left out.", "A reflectance is a flat surface's at normal incidence, and the colour is that of its mirror reflection in daylight. They and ε are means over polarisations. The film is free-standing and has that mean ε, and the sunlight is AM1.5G. The sphere is far smaller than the wavelength, and a value for a range is a mean over photon energy. The dip is the lowest clear local minimum from 390 to 750 nm, and its place is only rough.", "These are the figures of the magnetic order that is given, and can change much with that order. The plasma energy and colour can be far off if the moments are false.", "The lowest plasmon is taken as the first energy at which ε₁ rises through zero with an ε₂ under 2, or under 5 if that zero is sharp. The strongest peak of energy loss can lie far higher. Over 8 eV ε₁ often grazes zero, so the plasmon can be many eV wide, and another zero could have counted. Its energy hasn't been tested against measurement.", "The remaining notes are on the crystal's structure and ground state.", "r²SCAN puts the magnetic metals Cr, Fe and Co too low in energy beside many of their compounds, so one that has been made can seem unstable, most of all where that element is among its competing phases.", "r²SCAN can give a metal moments that are too large, or that the real one lacks, and can choose the wrong order."], "structure": {"cell": {"a": 3.176, "c": 15.552}, "sites": [["Sc", "1a", 0, 0, 0], ["Sc", "2g", 0, 0, 0.199], ["Sc", "2g", 0, 0, 0.3988], ["Co", "2h", 0.5, 0.5, 0.0985], ["Co", "2h", 0.5, 0.5, 0.2955], ["Ru", "1d", 0.5, 0.5, 0.5]], "relaxed_in": "r²SCAN", "starting_structure": "a calculated one from the Alexandria database"}, "values": {"unscreened_plasma_energy_of_free_electrons_eV": 2.92, "least_unscreened_plasma_energy_over_polarisations_eV": 2.21, "polarisation_of_plasmon_and_onset": "across c", "lowest_plasmon_eV": 13.13, "interband_onset_eV": null, "reflectance_percent": {"450 nm": 47, "550 nm": 49, "633 nm": 48, "650 nm": 48}, "permittivity_at_633_nm": {"ε1": 5.1, "ε2": 17}, "dip_in_reflectance": {"wavelength_nm": 390, "reflectance_percent": 45}, "interband_ε2": {"0.5 eV": 40, "0.75 eV": 35, "1 eV": 34, "1.25 eV": 31, "1.5 eV": 23, "2 eV": 17, "3 eV": 15, "5 eV": 12}, "colour_CIELAB": {"L*": 75, "a*": -2, "b*": 1, "C*": 2}, "sunlight_absorbed_by_an_opaque_piece_percent": 47, "daylight_through_a_10_nm_film_percent": 24, "width_of_hyperbolic_range_eV": 0.0, "absorption_of_a_small_sphere_in_water_um2_per_um3": {"400 to 700 nm": 13, "700 to 1350 nm": 5.2}, "mean_interband_ε2_from_800_to_2500_nm": 32}, "ground_state": {"method": "r²SCAN", "program": "dft", "energy_above_hull_meV_per_atom": 3, "magnetic_order": "antiferromagnetic"}, "notes_on_the_results": {"notes": ["The free electrons' plasma energy is 2.92 eV (3.2 across c and 2.2 along c). The plasmon is given for light polarised across c, where the crystal conducts best. That polarisation's ε₁ first rises through zero at 0.54 eV, but with an ε₂ of 39 that is too damped to count as a plasmon. The lowest zero that is sharp, or has little loss, is the plasmon at 13.13 eV.", "For light polarised across c, the ε₂ of the transitions between bands is already over 1 at 0.3 eV, the lowest energy that is looked at, so no onset is given. A clear window, in which it stays under 1 just above the plasmon, is looked for only where the plasmon lies under 5 eV.", "At 633 nm, depending on the polarisation, it reflects 46% across c and 52% along c, a contrast of 6 points.", "The absorption of a small sphere of it in water has no strong, clear peak between 0.5 and 5 eV, but rises to 44 μm² per μm³ by 5 eV. The sphere's plasmon needs ε₁ near −3.5 and a small ε₂.", "From 3.50 eV to 4.16 eV, ε₁ is negative for one polarisation and positive for another, and that is the widest of several such stretches. But to count as hyperbolic it has to be larger in size than ε₂ in both, and no such range is 0.05 eV wide. Within that stretch it comes nearest at 3.68 eV, where ε is 1.8 + 15i across c and −4.4 + 17i along c."]}, "run_times": {"this_property": ["r²SCAN single point with independent-particle optics (10 atoms, 576 k-points, 288-point k-mesh for the optics, 168 bands, k·p interpolation between the k-points, spin-polarised): 77 s on 16 vCPUs (AMD EPYC)."]}}